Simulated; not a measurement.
{"formula": "BaZnAsH", "space_group": "P3m1", "property": "effective masses", "method": {"name": "r²SCAN without spin–orbit coupling or phonons, as the bare bands' conductivity masses, averaged over each edge's carriers at 300 K", "program": "The DFT code and BoltzTraP2 26.3.1", "known_error": "In our tests against HSE06 with spin–orbit coupling, r²SCAN's mean masses were 8% off for the electrons of 12 semiconductors and 13% off for the holes of nine, which were mostly too light."}, "notes": ["A carrier's mass is the harmonic mean over directions.", "The distance to the next band is the least at one k-point, among the states within 0.1 eV of the edge.", "Coordinates of k are in the reciprocal axes of the conventional cell.", "The remaining notes are on the crystal's structure and ground state.", "The gap in r²SCAN is typically 20 to 30% too narrow, by our tests."], "values": {"electron_mass_mₑ": 0.2, "electron_masses_by_direction_mₑ": {"in the ab plane": 0.14, "along c": 1.9}, "electron_density_of_states_mass_mₑ": 0.32, "effective_density_of_conduction_states_at_300_K_per_cm3": 4.6e+18, "conduction_bottom_at": "Γ", "distance_to_the_next_conduction_band_eV": 2.14, "hole_mass_mₑ": 0.7, "hole_masses_by_direction_mₑ": {"in the ab plane": 0.52, "along c": 2.1}, "hole_density_of_states_mass_mₑ": 1.4, "effective_density_of_valence_states_at_300_K_per_cm3": 4e+19, "valence_top_at": "near k = (0.02, 0, 0.5)", "distance_to_the_next_valence_band_eV": 0.0}, "structure": {"cell": {"a": 4.334, "c": 5.076}, "sites": [["Ba", "1a", 0, 0, 0], ["Zn", "1b", "1/3", "2/3", 0.4514], ["As", "1c", "2/3", "1/3", 0.545], ["H", "1b", "1/3", "2/3", 0.1139]], "relaxed_in": "r²SCAN", "starting_structure": "a calculated one from the Alexandria database"}, "ground_state": {"method": "r²SCAN", "program": "dft", "energy_above_hull_meV_per_atom": 0, "magnetic_order": "none"}, "run_times": {"this_property": ["r²SCAN single point with band energies, 6 runs (4 atoms, 135 k-points): from 6 s (bands at 1 k-point) to 20 s (bands at 320 k-points) on 4 vCPUs (Intel Xeon), summing to 86 s.", "BoltzTraP2, band interpolation and Boltzmann transport (4 atoms, 4 bands, 506 irreducible k-points): 8 s on 4 vCPUs (Intel Xeon).", "Together these used 6.3 vCPU-minutes."]}}